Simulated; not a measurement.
{"formula": "Sr6MgTe8O22", "space_group": "P1", "property": "electric field gradients and quadrupole couplings", "method": {"name": "r²SCAN", "program": "dft", "known_error": "In our tests on 74 crystals, 83 quadrupole couplings of various elements lay typically 10% from the measured ones, and within 25% four times in five, though small ones can be far off."}, "notes": ["The gradients are for atoms at rest. Vzz is the tensor's principal value of largest size. A coupling is the size of eQVzz/h, for the isotope's tabulated quadrupole moment Q (Stone, IAEA, INDC(NDS)-0833, 2021). A site's number counts its element's sites in the structure's order.", "Spin–orbit coupling is left out, which can move the gradients at and beside Te. In our tests it moved some heavy elements' by next to nothing, and Bi's in Bi₂Se₃ by over half.", "The remaining notes are on the crystal's structure and ground state.", "The gap in r²SCAN is typically 20 to 30% too narrow, by our tests."], "caution": "Some of these results are doubtful; see the notes after them.", "structure": {"cell": {"a": 7.789, "b": 9.705, "c": 9.902, "alpha": 102.61, "beta": 99.43, "gamma": 112.24}, "sites": [["Sr", "1a", 0, 0, 0], ["Sr", "1a", 0.0133, 0.5319, 0.4217], ["Sr", "1a", 0.3843, 0.2802, 0.3924], ["Sr", "1a", 0.4253, 0.7353, 0.9306], ["Sr", "1a", 0.5611, 0.1913, 0.0637], ["Sr", "1a", 0.8812, 0.5477, 0.9005], ["Mg", "1a", 0.4214, 0.2685, 0.7472], ["Te", "1a", 0.0769, 0.3099, 0.6656], ["Te", "1a", 0.1437, 0.9415, 0.6284], ["Te", "1a", 0.2201, 0.4259, 0.1094], ["Te", "1a", 0.277, 0.855, 0.2614], ["Te", "1a", 0.6435, 0.6463, 0.6353], ["Te", "1a", 0.6915, 0.0774, 0.7512], ["Te", "1a", 0.7387, 0.667, 0.1997], ["Te", "1a", 0.7977, 0.1085, 0.3129], ["O", "1a", 0.0285, 0.7684, 0.3119], ["O", "1a", 0.1144, 0.5155, 0.7677], ["O", "1a", 0.1321, 0.3453, 0.4877], ["O", "1a", 0.1885, 0.718, 0.0743], ["O", "1a", 0.2387, 0.0176, 0.2143], ["O", "1a", 0.2407, 0.7947, 0.6128], ["O", "1a", 0.2824, 0.5372, 0.3013], ["O", "1a", 0.2759, 0.0727, 0.8209], ["O", "1a", 0.3047, 0.2734, 0.1306], ["O", "1a", 0.3171, 0.0961, 0.5612], ["O", "1a", 0.4446, 0.5431, 0.0561], ["O", "1a", 0.5602, 0.9534, 0.1765], ["O", "1a", 0.5634, 0.4688, 0.702], ["O", "1a", 0.6211, 0.9731, 0.8849], ["O", "1a", 0.6634, 0.2606, 0.8385], ["O", "1a", 0.7006, 0.258, 0.3503], ["O", "1a", 0.7083, 0.5574, 0.479], ["O", "1a", 0.7694, 0.4842, 0.1357], ["O", "1a", 0.7808, 0.7482, 0.0466], ["O", "1a", 0.8821, 0.759, 0.7718], ["O", "1a", 0.9079, 0.1786, 0.1735], ["O", "1a", 0.9518, 0.1551, 0.8416]], "relaxed_in": "r²SCAN", "starting_structure": "a calculated one from the Materials Project"}, "values": {"sites": {"Sr1": {"Vzz_1e21_V_per_m2": 6.93, "asymmetry": 0.43, "isotope": "87Sr", "quadrupole_coupling_size_MHz": 51.1, "highest_NQR_line_MHz": 8.38}, "Sr2": {"Vzz_1e21_V_per_m2": 6.84, "asymmetry": 0.38, "isotope": "87Sr", "quadrupole_coupling_size_MHz": 50.5, "highest_NQR_line_MHz": 8.31}, "Sr3": {"Vzz_1e21_V_per_m2": -4.05, "asymmetry": 0.73, "isotope": "87Sr", "quadrupole_coupling_size_MHz": 29.8, "highest_NQR_line_MHz": 4.75}, "Sr4": {"Vzz_1e21_V_per_m2": -10.7, "asymmetry": 0.7, "isotope": "87Sr", "quadrupole_coupling_size_MHz": 78.7, "highest_NQR_line_MHz": 12.6}, "Sr5": {"Vzz_1e21_V_per_m2": 3.73, "asymmetry": 0.93, "isotope": "87Sr", "quadrupole_coupling_size_MHz": 27.5, "highest_NQR_line_MHz": 4.24}, "Sr6": {"Vzz_1e21_V_per_m2": 4.24, "asymmetry": 0.61, "isotope": "87Sr", "quadrupole_coupling_size_MHz": 31.3, "highest_NQR_line_MHz": 5.05}, "Mg": {"Vzz_1e21_V_per_m2": 1.85, "asymmetry": 0.21, "Vzz_axis": "at 86° to its shortest bond (to O)", "isotope": "25Mg", "quadrupole_coupling_size_MHz": 8.9, "highest_NQR_line_MHz": 2.64}, "Te1": {"Vzz_1e21_V_per_m2": -98.8, "asymmetry": 0.31}, "Te2": {"Vzz_1e21_V_per_m2": -46.6, "asymmetry": 0.45}, "Te3": {"Vzz_1e21_V_per_m2": -48.5, "asymmetry": 0.41}, "Te4": {"Vzz_1e21_V_per_m2": -52.7, "asymmetry": 0.5}, "Te5": {"Vzz_1e21_V_per_m2": -43.4, "asymmetry": 0.39}, "Te6": {"Vzz_1e21_V_per_m2": -46.2, "asymmetry": 0.21}, "Te7": {"Vzz_1e21_V_per_m2": -52.3, "asymmetry": 0.66}, "Te8": {"Vzz_1e21_V_per_m2": -46.5, "asymmetry": 0.3}, "O1": {"Vzz_1e21_V_per_m2": 10.6, "asymmetry": 0.39, "isotope": "17O", "quadrupole_coupling_size_MHz": 6.55, "highest_NQR_line_MHz": 1.91}, "O2": {"Vzz_1e21_V_per_m2": 13.6, "asymmetry": 0.35, "isotope": "17O", "quadrupole_coupling_size_MHz": 8.39, "highest_NQR_line_MHz": 2.46}, "O3": {"Vzz_1e21_V_per_m2": 9.36, "asymmetry": 0.39, "isotope": "17O", "quadrupole_coupling_size_MHz": 5.79, "highest_NQR_line_MHz": 1.69}, "O4": {"Vzz_1e21_V_per_m2": 11.2, "asymmetry": 0.18, "isotope": "17O", "quadrupole_coupling_size_MHz": 6.95, "highest_NQR_line_MHz": 2.07}, "O5": {"Vzz_1e21_V_per_m2": 11.0, "asymmetry": 0.09, "isotope": "17O", "quadrupole_coupling_size_MHz": 6.8, "highest_NQR_line_MHz": 2.04}, "O6": {"Vzz_1e21_V_per_m2": 11.6, "asymmetry": 0.07, "isotope": "17O", "quadrupole_coupling_size_MHz": 7.16, "highest_NQR_line_MHz": 2.14}, "O7": {"Vzz_1e21_V_per_m2": 10.7, "asymmetry": 0.09, "isotope": "17O", "quadrupole_coupling_size_MHz": 6.61, "highest_NQR_line_MHz": 1.98}, "O8": {"Vzz_1e21_V_per_m2": 11.0, "asymmetry": 0.41, "isotope": "17O", "quadrupole_coupling_size_MHz": 6.79, "highest_NQR_line_MHz": 1.98}, "O9": {"Vzz_1e21_V_per_m2": 10.7, "asymmetry": 0.12, "isotope": "17O", "quadrupole_coupling_size_MHz": 6.65, "highest_NQR_line_MHz": 1.99}, "O10": {"Vzz_1e21_V_per_m2": 10.1, "asymmetry": 0.13, "isotope": "17O", "quadrupole_coupling_size_MHz": 6.23, "highest_NQR_line_MHz": 1.86}, "O11": {"Vzz_1e21_V_per_m2": 9.85, "asymmetry": 0.59, "isotope": "17O", "quadrupole_coupling_size_MHz": 6.1, "highest_NQR_line_MHz": 1.72}, "O12": {"Vzz_1e21_V_per_m2": 8.95, "asymmetry": 0.37, "isotope": "17O", "quadrupole_coupling_size_MHz": 5.54, "highest_NQR_line_MHz": 1.62}, "O13": {"Vzz_1e21_V_per_m2": 10.4, "asymmetry": 0.22, "isotope": "17O", "quadrupole_coupling_size_MHz": 6.43, "highest_NQR_line_MHz": 1.91}, "O14": {"Vzz_1e21_V_per_m2": 10.4, "asymmetry": 0.44, "isotope": "17O", "quadrupole_coupling_size_MHz": 6.45, "highest_NQR_line_MHz": 1.87}, "O15": {"Vzz_1e21_V_per_m2": 10.8, "asymmetry": 0.04, "isotope": "17O", "quadrupole_coupling_size_MHz": 6.71, "highest_NQR_line_MHz": 2.01}, "O16": {"Vzz_1e21_V_per_m2": 11.4, "asymmetry": 0.08, "isotope": "17O", "quadrupole_coupling_size_MHz": 7.04, "highest_NQR_line_MHz": 2.11}, "O17": {"Vzz_1e21_V_per_m2": 10.8, "asymmetry": 0.29, "isotope": "17O", "quadrupole_coupling_size_MHz": 6.7, "highest_NQR_line_MHz": 1.98}, "O18": {"Vzz_1e21_V_per_m2": 11.8, "asymmetry": 0.28, "isotope": "17O", "quadrupole_coupling_size_MHz": 7.32, "highest_NQR_line_MHz": 2.16}, "O19": {"Vzz_1e21_V_per_m2": 11.3, "asymmetry": 0.13, "isotope": "17O", "quadrupole_coupling_size_MHz": 7.02, "highest_NQR_line_MHz": 2.1}, "O20": {"Vzz_1e21_V_per_m2": 10.5, "asymmetry": 0.22, "isotope": "17O", "quadrupole_coupling_size_MHz": 6.48, "highest_NQR_line_MHz": 1.93}, "O21": {"Vzz_1e21_V_per_m2": 11.7, "asymmetry": 0.17, "isotope": "17O", "quadrupole_coupling_size_MHz": 7.25, "highest_NQR_line_MHz": 2.16}, "O22": {"Vzz_1e21_V_per_m2": 10.2, "asymmetry": 0.3, "isotope": "17O", "quadrupole_coupling_size_MHz": 6.32, "highest_NQR_line_MHz": 1.86}}}, "ground_state": {"method": "r²SCAN", "program": "dft", "energy_above_hull_meV_per_atom": 94, "magnetic_order": "none"}, "notes_on_the_results": {"notes": ["Where the asymmetry is near 1, Vzz's sign and axis say little.", "The remaining notes are on the crystal's structure and ground state.", "Another structure of this formula, one from the Materials Project in space group P1 too but with its atoms arranged differently, lies 11 meV per atom below the crystal."]}, "run_times": {"this_property": ["r²SCAN single point with electric field gradients (37 atoms, 72 k-points): 78 s on 16 vCPUs (Intel Xeon)."]}}